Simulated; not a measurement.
{"formula": "CaZrWO6", "space_group": "P-31c", "property": "elastic stiffness", "method": {"name": "r²SCAN, from the stresses under strains of about 1% with the atoms relaxed, at 0 K", "program": "dft", "known_error": "In our tests of r²SCAN on semiconductors and insulators without moments, the bulk modulus was typically 6% from the measured one (167 crystals), and the shear modulus 4%, mostly too high (57)."}, "notes": ["The constants are the independent ones, in Voigt's notation, with x along a and y in the plane of a and b.", "The first three moduli are a polycrystal's, as Hill's means of Reuss's and Voigt's bounds, and they give the sound speeds and the Debye temperature. The hydrostatic bulk modulus is a single crystal's, in the limit of zero pressure. The minimum conductivity is Cahill's estimate of what vibrations alone would carry in the same solid fully disordered, at high temperature, and isn't the crystal's.", "An elastically stable crystal can still have unstable vibrations.", "The values leave out spin–orbit coupling.", "The remaining notes are on the crystal's structure and ground state.", "In a wide-gap oxide of Ti, V, Nb, Ta, Mo or W, the gap in r²SCAN is typically 0 to 15% below the measured edge of absorption, by our tests."], "caution": "Some of these results are doubtful; see the notes after them.", "values": {"bulk_modulus_GPa": 110, "shear_modulus_GPa": 53.0, "young_modulus_GPa": 137, "poisson_ratio": 0.29, "elastically_stable": true, "elastic_constants_GPa": {"C11": 264, "C12": 135, "C13": 58.7, "C33": 104, "C44": 45.3, "C15": 11.7}, "density_g_per_cm3": 5.64, "hydrostatic_bulk_modulus_GPa": 93.2, "bulk_modulus_bounds_GPa": [93.2, 126], "shear_modulus_bounds_GPa": [49.7, 56.3], "universal_anisotropy_index": 1.0, "bulk_over_shear_modulus": 2.07, "young_moduli_along_x_y_z_GPa": [180, 180, 87.0], "linear_compressibilities_along_x_y_z_per_TPa": [1.31, 1.31, 8.11], "longitudinal_sound_speed_km_per_s": 5.66, "transverse_sound_speed_km_per_s": 3.07, "mean_sound_speed_km_per_s": 3.42, "debye_temperature_K": 428, "minimum_lattice_thermal_conductivity_W_per_m_K": 1.2}, "structure": {"cell": {"a": 5.34, "c": 9.803}, "sites": [["Ca", "2b", 0, 0, 0], ["Zr", "2c", "1/3", "2/3", 0.25], ["W", "2d", "2/3", "1/3", 0.25], ["O", "12i", 0.0238, 0.3787, 0.641]], "relaxed_in": "r²SCAN", "starting_structure": "a calculated one from the Alexandria database"}, "ground_state": {"method": "r²SCAN", "program": "dft", "energy_above_hull_meV_per_atom": 109, "magnetic_order": "none"}, "notes_on_the_results": {"notes": ["The crystal is so anisotropic that its polycrystal's bulk modulus, and what follows from that, is only a rough guide."]}, "run_times": {"this_property": ["r²SCAN relaxation in a fixed cell for the elastic constants, 5 runs (18 atoms, 75 k-points): from 6 s (1 step) to 16 s (5 steps) on 16 vCPUs (AMD EPYC), summing to 62 s."]}}